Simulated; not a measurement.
{"formula": "Au3InSn3", "space_group": "R-3", "property": "Mössbauer parameters", "of": {"nucleus": "119Sn"}, "method": {"name": "r²SCAN", "program": "dft", "known_error": "In our tests its isomer shifts missed 27 measured ones by 0.12 mm/s on average, and its splittings were typically a quarter off, and too large for tin(II)."}, "notes": ["The parameters are for atoms at rest. Velocities are for the γ ray of 23.87 keV. The splitting has the sign of eQVzz, for the excited level's tabulated quadrupole moment Q of −132 mb (Stone, IAEA, INDC(NDS)-0833, 2021).", "The isomer shift is against CaSnO₃ or SnO₂, from the density at the nucleus by a straight line that is fitted to the measured shifts of 27 sites. How well it ranks similar crystals hasn't been tested.", "Spin–orbit coupling is left out, which can move the gradients at and beside Au, In and Sn. In our tests it moved some heavy elements' by next to nothing, and Bi's in Bi₂Se₃ by over half."], "structure": {"cell": {"a": 8.092, "c": 18.52}, "sites": [["Au", "18f", 0.0091, 0.3751, 0.4222], ["In", "6c", 0, 0, 0.1642], ["Sn", "18f", 0.0086, 0.2963, 0.6016]], "relaxed_in": "r²SCAN", "starting_structure": "a calculated one from the Alexandria database"}, "values": {"sites": {"Sn": {"isomer_shift_mm_per_s": 2.57, "quadrupole_splitting_mm_per_s": -0.93, "Vzz_1e21_V_per_m2": 10.7, "asymmetry": 0.54, "Vzz_axis": "along c (towards a neighbouring Au)"}}}, "ground_state": {"method": "r²SCAN", "program": "dft", "energy_above_hull_meV_per_atom": 104, "magnetic_order": "none"}, "notes_on_the_results": {"notes": ["By Löwdin's projections, Sn's valence shell holds 1.70 s and 2.49 p electrons, of which the p orbital along the axis of Vzz holds 0.76 electrons, and the two across it 0.87 each on average. These counts move charge from anions to cations, so they compare only between sites with like neighbours, and to about 0.03 electron. In our tests an imbalance of under 0.2 electron followed the gradient poorly. In a few test crystals an s electron was worth about +3.6 mm/s of shift, and a p electron −0.4."]}, "run_times": {"this_property": ["r²SCAN single point with electric field gradients, 2 runs (14 atoms): 26 s (324 k-points) and 32 s (640 k-points) on 16 vCPUs (Intel Xeon).", "r²SCAN single point (14 atoms, 324 k-points): 35 s on 16 vCPUs (Intel Xeon).", "Together these used 25 vCPU-minutes."]}}